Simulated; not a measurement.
{"formula": "NbOF3", "space_group": "P-42_1m", "property": "Bader charges", "method": {"name": "r²SCAN+rVV10, with Bader's analysis of the density", "program": "our DFT code", "known_error": "In our tests on over 100 crystals, our DFT code's and VASP's mean charges of an element differed by 0.01 e in the median, and by about 0.3 e at most, in perchlorates, where our DFT code's match a calculation with all the electrons."}, "notes": ["Sites are numbered by element in the order of the structure's list, and are given only where an element's atoms differ by 0.05 e or more.", "A Bader charge is not an oxidation state: in a salt it's usually smaller, and in an alloy it also counts how the atoms share the space.", "Our own script averages the atoms' charges, and gives any maximum of the density on a bond between two like atoms of a non-metal or metalloid to those atoms.", "The remaining notes are on the crystal's structure and ground state.", "In a wide-gap oxide of Ti, V, Nb, Ta, Mo or W, the gap in r²SCAN+rVV10 is typically 0 to 15% below the measured edge of absorption, by our tests."], "values": {"mean_charges_e": {"Nb": 3.02, "O": -1.08, "F": -0.65}, "charges_of_unlike_sites_e": {"F1": -0.74, "F2": -0.6}, "mean_basin_volumes_Å3": {"Nb": 9.1, "O": 14.3, "F": 14.3}}, "structure": {"cell": {"a": 8.292, "c": 3.85}, "sites": [["Nb", "4e", 0.1462, 0.6462, 0.2062], ["O", "4e", 0.1284, 0.6284, 0.7421], ["F", "4e", 0.3961, 0.8961, 0.7545], ["F", "8f", 0.1341, 0.1221, 0.7513]], "relaxed_in": "r²SCAN+rVV10", "starting_structure": "a calculated one from the Open Quantum Materials Database"}, "ground_state": {"method": "r²SCAN+rVV10", "program": "our DFT code", "energy_above_hull_meV_per_atom": 61, "magnetic_order": "none"}, "notes_on_the_results": {"notes": ["The remaining notes are on the crystal's structure and ground state.", "The crystal lies 61 meV per atom above another structure of this formula, one from our own calculations in space group Cmcm."]}, "run_times": {"this_property": ["Our DFT code, r²SCAN+rVV10 single point with Bader charges (20 atoms, 160 k-points): 61 s on 4 vCPUs (Intel Xeon)."]}}